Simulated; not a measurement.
{"material": "amorphous Ta₀.₉B₀.₁O₂.₄ on Si", "family": "amorphous insulators on silicon, germanium and other cubic channels", "design": {"channel": "Si", "host": "Ta", "guest": "B", "share": 0.1, "nitrogen": 0}, "what": "one periodic stack of amorphous Ta₀.₉B₀.₁O₂.₄ and Si(001), with two interfaces", "formula": "Ta29B3O93Si88", "method": "A stack is periodic, with two abrupt interfaces on Si(001), and has no native oxide, interlayer, hydrogen or fixed charge. The insulator has just enough extra anions to take the electrons of the faces' cut bonds. The insulator was melted and quenched between the faces by the learned potential PET-MAD, with every mass set to 25 u, under restraints that keep the channel whole, its back bonds free of anions, the anions apart and the film unpolarised. Then r²SCAN relaxed it for up to about eight steps at one k-point, with the channel's inner planes held, and lined up the two sides by the potentials at their atoms. The insulator's edges are medians over 6 cells of the glass alone, which PET-MAD quenched and r²SCAN relaxed. They are from PBE0 with 1/ε∞ of exact exchange, in one snapshot of PET-MAD's zero-point and 300 K vibrations. The channel's edges are HSE06's at r²SCAN's lattice, with the valence edge raised as spin–orbit coupling raises r²SCAN's. The code is our DFT code, but for the channel's lattice and spin–orbit shift and the glass's ε∞, which are VASP's.", "check_against_measurements": {"summary": "This method failed its check, against internal photoemission from one group on 12 channels and photoemission from seven groups on silicon. Between channels, a change in the insulator's conduction edge over the channel's valence edge was 0.68 eV off (root mean square), where 0.5 was allowed and predicting no change gives 0.70. A change of insulator was 0.69 eV off for electrons, against 0.64, and 0.87 for holes, against 0.92. Without silica, both were about twice as far off as predicting no change. Against internal photoemission, the conduction edges of insulators other than silica lay 0.5 eV too low on silicon, on average, and 0.5 eV too high on germanium. Barriers for holes were 0.7 eV too high on average, and Al₂O₃'s and HfO₂'s on silicon 0.9 to 2.3 eV too high. Nine of the alloy channels weren't compared, SiGe among them. The channel's gap, which the barrier for electrons subtracts, is unchecked, as are the density, the permittivity and the bonds.", "properties": {}}, "caveats": ["The potential feels no long-range field, and it sets where the ions near the interface end up, and so the interface's dipole. Melting eight pairs again in r²SCAN moved their mean barriers by up to 0.7 eV, and the standard errors leave that out.", "A stack has a gap if r²SCAN gives it over 0.3 eV at its one k-point. The others are averaged in, and the mean is unsound if they are the majority.", "By our own rule, a cell is partly crystallised if its cations' strongest Bragg peak is over half a perfect crystal's. Glassy ones have 0.15 to 0.4 of it, and some lie between.", "The hybrid's gaps of these glasses can miss those of real films by about 2 eV either way. Silica's is 9.9 eV against a measured 8.9 (Afanas'ev and Stesmans, 2000)."], "against_photoemission": "This very pair wasn't compared. In the check's Ta₂O₅ on Si, the barrier for holes is 0.53 eV above one group's measured value. This design may miss by another amount.", "this_stack": {"electron_barrier_ev": 0.705, "hole_barrier_ev": 3.766, "r2scan_gap_at_one_k_point_ev": 1.051}, "mean_of_all_stacks": {"electron_barrier_ev": 0.536, "hole_barrier_ev": 3.937, "percent_with_a_gap": 80.0}, "partly_crystallised": false, "strongest_bragg_peak_of_the_cations": 0.212, "mean_atom_of_the_channel_faces": {"bonds_to_insulator_anions": 2.125, "bonds_to_insulator_cations": 0.0, "bonds_along_the_face": 0.0, "share_with_under_four_bonds": 0.0}, "largest_force_left_ev_angstrom": 0.205, "quench_ps": 13.8, "structure_from_learned_potential": {"lattice_angstrom": [[10.88, 0.0, 0.0], [0.0, 10.88, 0.0], [0.0, 0.0, 31.716]], "sites_fractional": [["Si", 0.9925, 0.9737, 0.4333], ["Si", 0.277, 0.2661, 0.4215], ["Si", 0.9738, 0.4698, 0.4303], ["Si", 0.2736, 0.7697, 0.4302], ["Si", 0.4827, 0.9702, 0.4261], ["Si", 0.757, 0.2698, 0.4348], ["Si", 0.4833, 0.4688, 0.4252], ["Si", 0.7907, 0.7626, 0.4289], ["Si", 0.1218, 0.3724, 0.3859], ["Si", 0.3815, 0.117, 0.3826], ["Si", 0.1278, 0.8713, 0.3866], ["Si", 0.3775, 0.6241, 0.3875], ["Si", 0.6301, 0.3695, 0.3843], ["Si", 0.8733, 0.1209, 0.3932], ["Si", 0.632, 0.8628, 0.3879], ["Si", 0.8848, 0.6197, 0.3847], ["Si", 0.9957, 0.2439, 0.3451], ["Si", 0.2474, 0.9983, 0.3425], ["Si", 0.0044, 0.7488, 0.3426], ["Si", 0.2472, 0.5019, 0.344], ["Si", 0.5029, 0.2478, 0.3417], ["Si", 0.7496, 0.0005, 0.3459], ["Si", 0.5027, 0.7463, 0.3436], ["Si", 0.7508, 0.5016, 0.3429], ["Si", 0.125, 0.125, 0.3001], ["Si", 0.375, 0.375, 0.3001], ["Si", 0.125, 0.625, 0.3001], ["Si", 0.375, 0.875, 0.3001], ["Si", 0.625, 0.125, 0.3001], ["Si", 0.875, 0.375, 0.3001], ["Si", 0.625, 0.625, 0.3001], ["Si", 0.875, 0.875, 0.3001], ["Si", 0.0, 0.0, 0.2573], ["Si", 0.25, 0.25, 0.2573], ["Si", 0.0, 0.5, 0.2573], ["Si", 0.25, 0.75, 0.2573], ["Si", 0.5, 0.0, 0.2573], ["Si", 0.75, 0.25, 0.2573], ["Si", 0.5, 0.5, 0.2573], ["Si", 0.75, 0.75, 0.2573], ["Si", 0.125, 0.375, 0.2144], ["Si", 0.375, 0.125, 0.2144], ["Si", 0.125, 0.875, 0.2144], ["Si", 0.375, 0.625, 0.2144], ["Si", 0.625, 0.375, 0.2144], ["Si", 0.875, 0.125, 0.2144], ["Si", 0.625, 0.875, 0.2144], ["Si", 0.875, 0.625, 0.2144], ["Si", 0.0, 0.25, 0.1715], ["Si", 0.25, 0.0, 0.1715], ["Si", 0.0, 0.75, 0.1715], ["Si", 0.25, 0.5, 0.1715], ["Si", 0.5, 0.25, 0.1715], ["Si", 0.75, 0.0, 0.1715], ["Si", 0.5, 0.75, 0.1715], ["Si", 0.75, 0.5, 0.1715], ["Si", 0.125, 0.125, 0.1286], ["Si", 0.375, 0.375, 0.1286], ["Si", 0.125, 0.625, 0.1286], ["Si", 0.375, 0.875, 0.1286], ["Si", 0.625, 0.125, 0.1286], ["Si", 0.875, 0.375, 0.1286], ["Si", 0.625, 0.625, 0.1286], ["Si", 0.875, 0.875, 0.1286], ["Si", 0.9997, 0.9993, 0.0868], ["Si", 0.2496, 0.2531, 0.0841], ["Si", 0.9983, 0.5005, 0.086], ["Si", 0.2488, 0.7536, 0.0851], ["Si", 0.5019, 0.9981, 0.0854], ["Si", 0.7432, 0.2532, 0.086], ["Si", 0.4948, 0.5077, 0.0855], ["Si", 0.7481, 0.7452, 0.0838], ["Si", 0.1186, 0.38, 0.0412], ["Si", 0.3803, 0.1238, 0.043], ["Si", 0.1193, 0.8736, 0.0423], ["Si", 0.3698, 0.6295, 0.0408], ["Si", 0.6165, 0.3815, 0.0441], ["Si", 0.8669, 0.1205, 0.0464], ["Si", 0.6236, 0.8739, 0.041], ["Si", 0.8734, 0.616, 0.041], ["Si", 0.9941, 0.2389, 0.004], ["Si", 0.2162, 0.0351, 0.0061], ["Si", 0.9944, 0.7456, 0.9989], ["Si", 0.2138, 0.5339, 0.9998], ["Si", 0.4945, 0.2581, 0.0001], ["Si", 0.7832, 0.9658, 0.0018], ["Si", 0.4816, 0.7699, 0.9982], ["Si", 0.7695, 0.4651, 0.9997], ["O", 0.7885, 0.5041, 0.5324], ["O", 0.1403, 0.1734, 0.55], ["O", 0.3144, 0.2187, 0.8067], ["O", 0.5145, 0.7024, 0.6333], ["O", 0.8828, 0.8591, 0.9991], ["Ta", 0.0945, 0.6059, 0.6146], ["O", 0.2109, 0.9269, 0.5335], ["O", 0.6792, 0.2379, 0.4785], ["O", 0.3231, 0.3401, 0.7202], ["O", 0.6906, 0.7941, 0.8277], ["O", 0.5281, 0.9847, 0.8288], ["B", 0.4029, 0.975, 0.7442], ["O", 0.2182, 0.7059, 0.472], ["O", 0.1978, 0.2579, 0.9126], ["Ta", 0.4155, 0.7412, 0.6793], ["O", 0.648, 0.1205, 0.6231], ["O", 0.5492, 0.5039, 0.4704], ["Ta", 0.7367, 0.828, 0.708], ["Ta", 0.8817, 0.436, 0.5778], ["O", 0.7221, 0.5141, 0.9537], ["Ta", 0.2209, 0.8474, 0.5876], ["O", 0.2556, 0.4901, 0.7831], ["O", 0.1473, 0.0004, 0.6089], ["O", 0.9854, 0.7418, 0.9454], ["O", 0.3656, 0.5831, 0.6963], ["O", 0.2512, 0.497, 0.9518], ["O", 0.2057, 0.6825, 0.5613], ["O", 0.2692, 0.4683, 0.5102], ["Ta", 0.34, 0.3867, 0.9161], ["O", 0.6584, 0.0341, 0.5461], ["O", 0.5056, 0.045, 0.7482], ["O", 0.5769, 0.7486, 0.5138], ["O", 0.2917, 0.7986, 0.6436], ["Ta", 0.5365, 0.7413, 0.5738], ["O", 0.568, 0.2033, 0.8168], ["O", 0.9388, 0.5164, 0.6276], ["Ta", 0.3203, 0.8998, 0.9194], ["O", 0.7542, 0.2309, 0.8944], ["O", 0.9814, 0.4663, 0.72], ["Ta", 0.0125, 0.3105, 0.6948], ["O", 0.558, 0.2572, 0.5609], ["O", 0.3844, 0.3618, 0.4364], ["O", 0.8426, 0.2723, 0.6949], ["Ta", 0.7327, 0.9863, 0.6003], ["O", 0.5531, 0.0345, 0.4648], ["O", 0.4991, 0.4662, 0.9156], ["O", 0.2691, 0.4696, 0.8684], ["O", 0.1527, 0.7698, 0.8378], ["O", 0.3905, 0.8711, 0.9746], ["O", 0.1121, 0.64, 0.9972], ["Ta", 0.1343, 0.5099, 0.8296], ["Ta", 0.2141, 0.0842, 0.5074], ["Ta", 0.0974, 0.1259, 0.9132], ["Ta", 0.033, 0.125, 0.5965], ["O", 0.7538, 0.6783, 0.8884], ["Ta", 0.5148, 0.802, 0.8388], ["O", 0.5493, 0.7002, 0.9577], ["O", 0.1193, 0.1479, 0.0042], ["O", 0.0384, 0.522, 0.5589], ["B", 0.7234, 0.2532, 0.7061], ["O", 0.0613, 0.9605, 0.7974], ["O", 0.3044, 0.9924, 0.7715], ["B", 0.7766, 0.7591, 0.8568], ["O", 0.4288, 0.2402, 0.8882], ["O", 0.8941, 0.8165, 0.8555], ["Ta", 0.0225, 0.6349, 0.7289], ["O", 0.8873, 0.8689, 0.4457], ["O", 0.5656, 0.5709, 0.5619], ["O", 0.7541, 0.6728, 0.4679], ["Ta", 0.3151, 0.4358, 0.6663], ["Ta", 0.2307, 0.3234, 0.77], ["Ta", 0.6493, 0.5899, 0.5074], ["O", 0.6089, 0.2119, 0.9703], ["O", 0.7658, 0.0226, 0.9537], ["Ta", 0.4231, 0.1373, 0.8434], ["O", 0.439, 0.3577, 0.6351], ["O", 0.5924, 0.7442, 0.7083], ["O", 0.0346, 0.5969, 0.7877], ["O", 0.1531, 0.3685, 0.6641], ["O", 0.8749, 0.7241, 0.7199], ["Ta", 0.6471, 0.0818, 0.783], ["O", 0.302, 0.0231, 0.8745], ["O", 0.37, 0.8811, 0.4436], ["O", 0.093, 0.3541, 0.8153], ["O", 0.9688, 0.1864, 0.9493], ["O", 0.0155, 0.1495, 0.8608], ["O", 0.7251, 0.9357, 0.7512], ["O", 0.63, 0.2858, 0.6808], ["O", 0.9364, 0.2762, 0.5748], ["O", 0.3949, 0.8823, 0.7154], ["O", 0.2176, 0.0211, 0.9517], ["Ta", 0.7695, 0.1989, 0.9473], ["O", 0.2214, 0.2014, 0.4627], ["Ta", 0.5973, 0.2913, 0.6193], ["O", 0.0617, 0.7729, 0.6095], ["O", 0.8642, 0.3734, 0.4452], ["Ta", 0.2112, 0.8478, 0.7893], ["O", 0.4689, 0.8552, 0.8936], ["O", 0.0954, 0.2421, 0.7401], ["O", 0.8957, 0.0203, 0.5868], ["O", 0.0206, 0.1813, 0.6505], ["O", 0.7067, 0.1959, 0.7447], ["Ta", 0.6109, 0.5972, 0.9164], ["Ta", 0.5649, 0.1416, 0.5137], ["O", 0.5285, 0.6455, 0.8639], ["O", 0.6846, 0.8247, 0.587], ["O", 0.8493, 0.3388, 0.985], ["Ta", 0.1593, 0.5819, 0.5112], ["O", 0.0321, 0.5279, 0.4724], ["O", 0.7998, 0.0478, 0.8188], ["O", 0.3868, 0.3146, 0.9716], ["O", 0.7279, 0.3939, 0.6077], ["O", 0.2553, 0.5341, 0.6211], ["O", 0.3889, 0.1138, 0.5176], ["O", 0.1015, 0.6278, 0.6765], ["O", 0.0706, 0.0201, 0.4738], ["O", 0.3793, 0.7811, 0.8029], ["Ta", 0.9517, 0.9972, 0.8393], ["O", 0.3988, 0.8414, 0.5735], ["Ta", 0.047, 0.7508, 0.8917], ["O", 0.0372, 0.5863, 0.8757], ["O", 0.7563, 0.9205, 0.6589], ["O", 0.0437, 0.9485, 0.8934], ["O", 0.2151, 0.7706, 0.9149], ["O", 0.1526, 0.7621, 0.7442]]}, "structure_after_r2scan": {"lattice_angstrom": [[10.88, 0.0, 0.0], [0.0, 10.88, 0.0], [0.0, 0.0, 31.716]], "sites_fractional": [["Si", 0.9929, 0.9759, 0.432], ["Si", 0.2767, 0.2728, 0.4215], ["Si", 0.9742, 0.475, 0.4303], ["Si", 0.2734, 0.775, 0.4297], ["Si", 0.4821, 0.9749, 0.4256], ["Si", 0.7587, 0.2754, 0.4336], ["Si", 0.4827, 0.474, 0.4257], ["Si", 0.7899, 0.7676, 0.4282], ["Si", 0.1219, 0.3774, 0.386], ["Si", 0.38, 0.1215, 0.3832], ["Si", 0.1277, 0.8738, 0.386], ["Si", 0.3771, 0.6274, 0.388], ["Si", 0.6292, 0.3746, 0.3847], ["Si", 0.874, 0.1243, 0.3934], ["Si", 0.6313, 0.867, 0.3879], ["Si", 0.8836, 0.6228, 0.3849], ["Si", 0.997, 0.2461, 0.345], ["Si", 0.2488, 0.0001, 0.3422], ["Si", 0.0048, 0.7495, 0.3423], ["Si", 0.2486, 0.504, 0.3438], ["Si", 0.5037, 0.2497, 0.3419], ["Si", 0.7512, 0.0024, 0.3456], ["Si", 0.5033, 0.7479, 0.3436], ["Si", 0.7517, 0.503, 0.3426], ["Si", 0.125, 0.125, 0.3001], ["Si", 0.375, 0.375, 0.3001], ["Si", 0.125, 0.625, 0.3001], ["Si", 0.375, 0.875, 0.3001], ["Si", 0.625, 0.125, 0.3001], ["Si", 0.875, 0.375, 0.3001], ["Si", 0.625, 0.625, 0.3001], ["Si", 0.875, 0.875, 0.3001], ["Si", 0.0, 0.0, 0.2573], ["Si", 0.25, 0.25, 0.2573], ["Si", 0.0, 0.5, 0.2573], ["Si", 0.25, 0.75, 0.2573], ["Si", 0.5, 0.0, 0.2573], ["Si", 0.75, 0.25, 0.2573], ["Si", 0.5, 0.5, 0.2573], ["Si", 0.75, 0.75, 0.2573], ["Si", 0.125, 0.375, 0.2144], ["Si", 0.375, 0.125, 0.2144], ["Si", 0.125, 0.875, 0.2144], ["Si", 0.375, 0.625, 0.2144], ["Si", 0.625, 0.375, 0.2144], ["Si", 0.875, 0.125, 0.2144], ["Si", 0.625, 0.875, 0.2144], ["Si", 0.875, 0.625, 0.2144], ["Si", 0.0, 0.25, 0.1715], ["Si", 0.25, 0.0, 0.1715], ["Si", 0.0, 0.75, 0.1715], ["Si", 0.25, 0.5, 0.1715], ["Si", 0.5, 0.25, 0.1715], ["Si", 0.75, 0.0, 0.1715], ["Si", 0.5, 0.75, 0.1715], ["Si", 0.75, 0.5, 0.1715], ["Si", 0.125, 0.125, 0.1286], ["Si", 0.375, 0.375, 0.1286], ["Si", 0.125, 0.625, 0.1286], ["Si", 0.375, 0.875, 0.1286], ["Si", 0.625, 0.125, 0.1286], ["Si", 0.875, 0.375, 0.1286], ["Si", 0.625, 0.625, 0.1286], ["Si", 0.875, 0.875, 0.1286], ["Si", 0.0007, 0.9996, 0.0867], ["Si", 0.2478, 0.2532, 0.0844], ["Si", 0.9989, 0.4989, 0.0854], ["Si", 0.25, 0.7538, 0.0852], ["Si", 0.5007, 0.9989, 0.0852], ["Si", 0.7427, 0.2536, 0.0858], ["Si", 0.4941, 0.5081, 0.0863], ["Si", 0.7491, 0.7461, 0.0843], ["Si", 0.12, 0.3773, 0.0399], ["Si", 0.378, 0.1272, 0.0429], ["Si", 0.1229, 0.8765, 0.0422], ["Si", 0.3709, 0.6282, 0.0409], ["Si", 0.6134, 0.3837, 0.0442], ["Si", 0.8682, 0.121, 0.0462], ["Si", 0.6272, 0.8764, 0.0412], ["Si", 0.874, 0.6185, 0.041], ["Si", 0.9851, 0.2444, 0.0025], ["Si", 0.2196, 0.0357, 0.0049], ["Si", 0.999, 0.7475, 0.0], ["Si", 0.2163, 0.533, 0.9995], ["Si", 0.4932, 0.2594, 0.0004], ["Si", 0.7864, 0.9667, 0.001], ["Si", 0.4883, 0.7667, 0.0001], ["Si", 0.7667, 0.4684, 0.0009], ["O", 0.7875, 0.5193, 0.5357], ["O", 0.1415, 0.1823, 0.5486], ["O", 0.3072, 0.2395, 0.8033], ["O", 0.5046, 0.7117, 0.6362], ["O", 0.8849, 0.8593, 0.9973], ["Ta", 0.1016, 0.6104, 0.6174], ["O", 0.2072, 0.939, 0.5368], ["O", 0.6801, 0.2435, 0.4776], ["O", 0.3306, 0.3661, 0.721], ["O", 0.7105, 0.8047, 0.8294], ["O", 0.5513, 0.9932, 0.8293], ["B", 0.4178, 0.9804, 0.7522], ["O", 0.2161, 0.7159, 0.4725], ["O", 0.2015, 0.26, 0.9146], ["Ta", 0.4124, 0.7636, 0.6829], ["O", 0.6395, 0.1259, 0.6226], ["O", 0.5465, 0.5152, 0.4711], ["Ta", 0.7427, 0.8517, 0.7067], ["Ta", 0.8844, 0.44, 0.5775], ["O", 0.7279, 0.5082, 0.9524], ["Ta", 0.2168, 0.8579, 0.5897], ["O", 0.2459, 0.5131, 0.7811], ["O", 0.1361, 0.0114, 0.6101], ["O", 0.0001, 0.7498, 0.946], ["O", 0.3641, 0.6071, 0.6995], ["O", 0.2563, 0.4974, 0.9514], ["O", 0.2002, 0.6954, 0.5624], ["O", 0.2636, 0.48, 0.5118], ["Ta", 0.3446, 0.3906, 0.9138], ["O", 0.6547, 0.0402, 0.5453], ["O", 0.5296, 0.0293, 0.7469], ["O", 0.5829, 0.7596, 0.5173], ["O", 0.2958, 0.8348, 0.6473], ["Ta", 0.5323, 0.7456, 0.5765], ["O", 0.5624, 0.2099, 0.8103], ["O", 0.9602, 0.4888, 0.6321], ["Ta", 0.3417, 0.9029, 0.9192], ["O", 0.7376, 0.2344, 0.8951], ["O", 0.9808, 0.4884, 0.7205], ["Ta", 0.0087, 0.3473, 0.6873], ["O", 0.5602, 0.2638, 0.5611], ["O", 0.3855, 0.3656, 0.438], ["O", 0.8485, 0.2868, 0.6964], ["Ta", 0.7293, 0.9969, 0.5993], ["O", 0.5531, 0.04, 0.4646], ["O", 0.4995, 0.4758, 0.9138], ["O", 0.2639, 0.4743, 0.8672], ["O", 0.1644, 0.7662, 0.8351], ["O", 0.4011, 0.869, 0.9757], ["O", 0.115, 0.6393, 0.9971], ["Ta", 0.1321, 0.526, 0.8289], ["Ta", 0.2134, 0.0911, 0.5057], ["Ta", 0.103, 0.131, 0.9225], ["Ta", 0.0297, 0.1361, 0.5928], ["O", 0.7643, 0.6956, 0.8928], ["Ta", 0.5344, 0.8095, 0.8417], ["O", 0.5576, 0.6955, 0.9599], ["O", 0.1092, 0.1369, 0.9906], ["O", 0.0329, 0.5402, 0.5613], ["B", 0.7296, 0.2604, 0.7068], ["O", 0.091, 0.9798, 0.8036], ["O", 0.3382, 0.0159, 0.785], ["B", 0.7915, 0.7725, 0.8605], ["O", 0.42, 0.2485, 0.88], ["O", 0.9093, 0.8309, 0.8595], ["Ta", 0.0208, 0.6571, 0.7311], ["O", 0.8878, 0.872, 0.4456], ["O", 0.561, 0.5779, 0.5632], ["O", 0.7517, 0.6791, 0.4678], ["Ta", 0.3258, 0.4561, 0.668], ["Ta", 0.2218, 0.3433, 0.7677], ["Ta", 0.6487, 0.6, 0.5081], ["O", 0.6095, 0.2037, 0.9737], ["O", 0.7704, 0.0239, 0.9525], ["Ta", 0.4196, 0.1401, 0.8358], ["O", 0.447, 0.3764, 0.636], ["O", 0.5855, 0.7897, 0.7068], ["O", 0.0207, 0.6141, 0.789], ["O", 0.1696, 0.3873, 0.6618], ["O", 0.872, 0.7366, 0.7168], ["Ta", 0.6648, 0.0865, 0.7854], ["O", 0.3266, 0.0156, 0.8723], ["O", 0.3696, 0.8863, 0.4439], ["O", 0.0866, 0.3719, 0.8123], ["O", 0.9587, 0.2091, 0.9482], ["O", 0.0154, 0.159, 0.8685], ["O", 0.754, 0.9514, 0.7517], ["O", 0.6361, 0.2888, 0.6807], ["O", 0.9292, 0.284, 0.5652], ["O", 0.3687, 0.8851, 0.729], ["O", 0.2419, 0.0234, 0.9512], ["Ta", 0.7655, 0.1999, 0.9472], ["O", 0.215, 0.2126, 0.4629], ["Ta", 0.5989, 0.2998, 0.6193], ["O", 0.0633, 0.7771, 0.6134], ["O", 0.8653, 0.378, 0.4455], ["Ta", 0.2289, 0.8591, 0.7914], ["O", 0.4982, 0.858, 0.8972], ["O", 0.098, 0.2714, 0.7316], ["O", 0.8906, 0.0329, 0.5833], ["O", 0.0155, 0.2166, 0.6428], ["O", 0.7144, 0.2015, 0.745], ["Ta", 0.6207, 0.6006, 0.9169], ["Ta", 0.5643, 0.1495, 0.5122], ["O", 0.5495, 0.6481, 0.8619], ["O", 0.6773, 0.8339, 0.5919], ["O", 0.8447, 0.3396, 0.9892], ["Ta", 0.1546, 0.5942, 0.5115], ["O", 0.0292, 0.5358, 0.4729], ["O", 0.8158, 0.0605, 0.8206], ["O", 0.3944, 0.3103, 0.9671], ["O", 0.7336, 0.3987, 0.6092], ["O", 0.2675, 0.563, 0.6227], ["O", 0.3877, 0.1219, 0.5159], ["O", 0.1052, 0.6413, 0.6789], ["O", 0.0738, 0.0202, 0.4728], ["O", 0.3937, 0.7903, 0.808], ["Ta", 0.9689, 0.0124, 0.8429], ["O", 0.3932, 0.8433, 0.5742], ["Ta", 0.0615, 0.7607, 0.8932], ["O", 0.0391, 0.5984, 0.8764], ["O", 0.7704, 0.9447, 0.6588], ["O", 0.0626, 0.958, 0.8961], ["O", 0.2338, 0.7756, 0.9125], ["O", 0.148, 0.7813, 0.7478]]}, "definitions": "The barrier for holes is the channel's valence edge less the insulator's, and that for electrons is the insulator's conduction edge less the channel's. By our own rule, the glass's valence edge passes over one filled level for every 20 anions, which in oxides usually puts it 0.2 to 0.7 eV under the highest, and with nitrogen can put it further. Its conduction edge passes over up to as many empty levels that are spread over fewer than ten atoms.", "run_times": ["r²SCAN and HSE06 on the channel's crystal in our DFT code (8 atoms): 26 s on 16 vCPUs (Intel Xeon).", "melt, quench and vibrations of the glass with PET-MAD, 6 runs (102 atoms): 1,317 to 2,329 s each on 4 vCPUs (AMD EPYC, Intel Xeon).", "r²SCAN relaxation of the glass in our DFT code, 6 runs (102 atoms): 221 to 754 s each on 16 vCPUs (AMD EPYC, Intel Xeon).", "levels of the glass in our DFT code, once with HSE06 and twice with dielectric-dependent PBE0, 6 runs (102 atoms): 272 to 365 s each on 16 vCPUs (AMD EPYC, Intel Xeon).", "melt and quench of the insulator on the channel with PET-MAD, 10 runs (213 atoms): 473 to 894 s each on 16 vCPUs (Intel Xeon).", "r²SCAN relaxation of the stack in our DFT code, 10 runs (213 atoms): 121 to 299 s each on 16 vCPUs (AMD EPYC, Intel Xeon)."]}